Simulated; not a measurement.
{"formula": "Mg2(SeO3)F2", "space_group": "Pnma", "property": "point defect", "of": {"defect": "interstitial Mg"}, "method": {"name": "r²SCAN supercell at one k-point, searched from several starting structures in PBEsol, corrected for its size, and set against HSE06's band edges", "program": "VASP 6.6.1, with our DFT code for the band edges and the permittivity, and pydefect 0.10.1 for the correction"}, "notes": ["Charges from +2 to −4 were calculated, in a supercell of 128 atoms whose images lie 12.4 Å apart. There, at one mean-value k-point, away from Γ, VASP relaxed 15 defect structures with PBEsol, and then, with r²SCAN, the best at each charge that the defect held. A relaxation stops, often at its first step in the second functional, once it is predicted to gain under 4 meV more in the first or 8 meV in the second, and that gain is counted. One that runs out of steps may have up to 50 meV left. The size correction (after Kumagai and Oba) uses a static permittivity of 5.6 to 7.3 by axis.", "The remaining notes are on the crystal's structure and ground state.", "The gap in r²SCAN is typically 20 to 30% too narrow, by our tests."], "caution": "Some of these results are doubtful; see the notes after them.", "structure": {"cell": {"a": 7.156, "b": 10.107, "c": 5.193}, "sites": [["Mg", "8d", 0.0938, 0.0629, 0.2469], ["Se", "4c", 0.3193, 0.25, 0.8477], ["O", "4c", 0.163, 0.25, 0.1027], ["O", "8d", 0.0407, 0.621, 0.4273], ["F", "8d", 0.159, 0.5417, 0.9251]], "relaxed_in": "r²SCAN", "starting_structure": "a guess, made by putting other elements into another crystal's structure, and relaxing or resizing it with learned potentials"}, "values": {"host_band_gap_eV": 6.81, "stable_charges": [2, 1, 0], "further_charges_may_be_stable": true, "transition_levels": [{"charges": "+2/+1", "above_valence_band_eV": 3.49, "below_conduction_band_eV": 3.31}, {"charges": "+1/0", "above_valence_band_eV": 3.55, "below_conduction_band_eV": 3.26}], "formation_energy_with_fermi_level_at_valence_band_top_eV": {"+2": -2.34, "+1": 1.15, "0": 4.7}, "formation_energy_with_fermi_level_in_mid_gap_eV": 4.46, "growth_for_these_energies": {"favours_the_defect": "most", "chemical_potentials_from_elements_at_0_K_eV": {"Mg": -4.34}, "in_equilibrium_with": ["elemental Se", "solid MgF₂ from the Materials Project", "solid MgO from the Materials Project"]}, "opposite_growth": {"chemical_potentials_from_elements_at_0_K_eV": {"Mg": -5.86}, "in_equilibrium_with": ["O₂ gas at 1000 K and 1 bar", "elemental Se", "solid MgF₂ from the Materials Project"], "adds_to_formation_energy_eV": 1.52}, "unpaired_electrons": {"+2": 0, "+1": 1, "0": 0}, "capture_of_a_carrier": {"charge_before": 1, "captures": "hole", "zero_phonon_line_eV": 3.49, "relaxation_energy_eV": 2.27, "mean_phonon_energy_meV": 42, "huang_rhys_factor": 53.7, "classical_barrier_to_nonradiative_capture_eV": 0.17, "emission_peak_if_radiative_eV": 1.23, "emission_width_at_300_K_eV": 0.89}}, "ground_state": {"method": "r²SCAN", "program": "our DFT code", "energy_above_hull_meV_per_atom": 0, "magnetic_order": "none"}, "notes_on_the_results": {"notes": ["Aligned by the mean electrostatic potential, HSE06's valence-band top lies 0.65 eV below r²SCAN's, and its conduction-band bottom 0.42 eV above r²SCAN's, whose gap is 5.74 eV with the supercell's settings. Unless it is said below, a deep level stays put while those edges move, so its depth changes by that edge's shift.", "At a charge of +2, it has 2 F at 1.95 Å and 2 O at 1.98 to 2.01 Å. At a charge of +1, with one unpaired electron and 78% of the atoms' spin on one Se and one O, it has 2 O at 1.88 to 2.04 Å and 2 F at 2.03 Å. At a charge of 0, it has 4 O at 1.85 to 2.14 Å and 2 F at 2.13 Å, and one Se atom has moved 0.8 Å away from it. At a charge of −2, it has 3 O at 1.84 to 2.00 Å, and 2 Se atoms have moved 0.9 Å away from it. At a charge of −3, with one unpaired electron and 77% of the atoms' spin on one Se and one O, it has 3 O at 1.85 to 1.96 Å, and one Se atom has moved 1.4 Å away from it.", "From its element at 0 K, whatever else that would form, it costs 4.34 eV less.", "At a charge of +1 the defect can capture a hole from the valence-band top, which frees 3.49 eV. The atoms then move, by 5.0 amu^½ Å in mass-weighted distance, and give 2.27 eV to phonons, so the emission peaks at 1.23 eV. Of that relaxation, 0.31 eV is the correction for the cell's size, mostly for the ions' polarisation beyond it. The motion and its forces are only those within the cell. By the forces that set off that motion, the phonons' mean energy is 42 meV, and so the Huang–Rhys factor is 54. That makes the band 0.73 eV wide at half its height in the cold, and 0.89 eV at 300 K. The two states' parabolas cross 0.17 eV up, which is the classical barrier to capture without light. Any error in HSE06's gap passes into these energies. Stiff modes rule the phonons' mean energy, so the Huang–Rhys factor is a lower bound. The hole is taken from its band's edge, though by this method it first traps itself in this crystal, by 0.90 eV, which would lower the zero-phonon line by as much. In our tests in GaN, this method's emission peaks were 0.15 to 0.9 eV too low.", "At a charge of −2 or −3 or −4 the defect has more electrons than its kind usually holds. The extra electrons may be trapped on the host's atoms beside it, and no run shows whether they would be lower if trapped far away.", "A charge more negative than 0 would be unusual for this defect, and isn't counted. Whether a charge more negative than 0 is stable isn't known, since that turns on an energy that this method can't give.", "These numbers aren't settled, and are only for information. With the Fermi level at the valence-band top, the formation energy came out at 9.67 eV at a charge of −1, 14.43 eV at −2, 19.83 eV at −3 and 25.41 eV at −4. Counted from the valence-band top, the runs put the level (0/−2) at 4.87 eV, the level (−2/−3) at 5.40 eV and the level (−3/−4) at 5.58 eV.", "F₂ and O₂ are taken as no richer than at 1000 K and 1 bar, and all else is at 0 K. With the Fermi level less than 1.17 eV above the valence-band top its energy is below zero, so it would form until it had pushed the Fermi level back.", "The charge +1 is stable by only 0.03 eV, which is within this method's error, so it may not be stable at all. Only its likeliest places were calculated, so a lower one may have been missed. Only the nearest neighbours are listed, so longer bonds may be left out. HSE06 often makes so wide a gap too narrow, by a few tenths of an eV or, in the widest, by over 2 eV, so levels may lie further from one edge or both than is given, and one just inside the true gap may be missed. The edges' error also passes into the formation energies of charged states, and of those with a shallow or localised carrier."], "on_the_method": {"known_error": "This sort of defect wasn't checked systematically, but donors' levels deeper than 0.1 eV were 0.4 eV from measured ones on average, and anion vacancies' 0.6 eV; formation energies were 0.5 eV off for Schottky and Frenkel pairs, nearly all in halides, and a like calculation of neutral oxygen vacancies was 0.8 eV off."}}, "run_times": {"this_property": ["Our DFT code, r²SCAN single point (32 atoms, 36 k-points): 8 s on 4 vCPUs (AMD EPYC).", "Our DFT code, HSE06 single point with band energies (32 atoms, 18 k-points, bands at 4 k-points): 2.4 min on 16 vCPUs (Intel Xeon).", "Our DFT code, r²SCAN single point with band energies (32 atoms, 64 k-points, bands at 4 k-points): 14 s on 16 vCPUs (Intel Xeon).", "Our DFT code, r²SCAN DFPT Γ-point phonons, permittivity and Born charges with their ground state (32 atoms, 36 k-points, further k-points of its own for the field's response): 78 s on 16 vCPUs (AMD EPYC).", "pydefect, finite-size charge corrections, 21 runs: 2 to 5 s each on 4 vCPUs (AMD EPYC), summing to 64 s.", "Its runs, timed or not, include those on the perfect crystal, and any on an element, but not those behind its hull of competing phases."]}}